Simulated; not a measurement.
{"formula": "La2Rh3Sn5", "space_group": "Ibam", "property": "orbital make-up of the electronic states", "method": {"name": "r²SCAN, with Löwdin's projections of the states", "program": "our DFT code", "known_error": "In our tests on 61 crystals, our DFT code and VASP agreed within 0.05 eV on a centre and 1 point on a share nine times in ten, but another choice of orbitals often changes a share by 10 to 60% of itself, and typically moves a centre by 0.1 eV, or by 0.3 for an early metal's d and 0.7 for a metal's p."}, "notes": ["Our DFT code projects the states on free atoms' orbitals, made orthogonal by Löwdin's method, and our own script averages over energy, so counts and shares are approximate.", "A shell's centre is the mean energy of the middle 80% of its filled states, over all its element's atoms, and its marks are the means around their 10% and 90% points. Its count includes its share of the bonds, so a formally empty shell has one too.", "Energies are from the Fermi level, and states are counted down to −12 eV, or −17 for La 5d, Sn 5s and Sn 5p. A shell may have gaps between its marks, so its centre is a mean and needn't be a level. Weight in a distant band can pull a mark far out, and the centre too.", "Densities of states are of both spins, and are converged to about 5%, except beside narrow peaks and in dips. Those at the Fermi level are averaged over about 0.1 eV, so beside a steep edge they take in its tail.", "The rest of the states lies in shells that aren't named, such as most elements' outer s, or in no orbital, as between the atoms. Most metals' empty p shells aren't projected on, so their neighbours' counts and shares take in part of that weight.", "The d shell of La is wide enough to take in part of the neighbours' states, so its weight in the filled states and at the Fermi level can be too high.", "The f shell of La is empty in the free atom, so its count is mixed in from other states, and its weight in the filled states and at the Fermi level depends much on the projection.", "These states are calculated without spin–orbit coupling, which would split Sn 5p."], "caution": "The crystal's structure or ground state is in some doubt; see the notes after the results.", "structure": {"cell": {"a": 10.927, "b": 12.909, "c": 6.456}, "sites": [["La", "8j", 0.2295, 0.3579, 0], ["Rh", "4a", 0, 0, 0.25], ["Rh", "8j", 0.1075, 0.6399, 0], ["Sn", "4b", 0.5, 0, 0.25], ["Sn", "8g", 0, 0.225, 0.25], ["Sn", "8j", 0.1642, 0.0891, 0]], "relaxed_in": "r²SCAN", "starting_structure": "a measured one from the Crystallography Open Database"}, "values": {"filled_shells": {"La 5d": {"electrons_per_atom": 2.2, "centre_eV": -2.33, "lower_mark_eV": -7.0, "upper_mark_eV": -0.3}, "La 4f": {"electrons_per_atom": 0.2, "centre_eV": -1.64, "lower_mark_eV": -4.6, "upper_mark_eV": -0.2}, "Rh 4d": {"electrons_per_atom": 8.5, "centre_eV": -2.42, "lower_mark_eV": -4.0, "upper_mark_eV": -1.1}, "Sn 5s": {"electrons_per_atom": 1.3, "centre_eV": -7.69, "lower_mark_eV": -9.8, "upper_mark_eV": -3.8}, "Sn 5p": {"electrons_per_atom": 2.6, "centre_eV": -2.98, "lower_mark_eV": -6.3, "upper_mark_eV": -0.7}}, "states_at_the_fermi_level_per_eV_per_atom": 0.48, "mean_states_per_eV_per_atom_in_ranges_from_the_fermi_level": {"−1.5 to 0 eV": 0.67, "−0.3 to 0 eV": 0.57, "0 to 0.3 eV": 0.51, "0 to 1.5 eV": 0.38}, "shares_at_the_fermi_level_percent": {"Sn 5p": 32, "Rh 4d": 29, "La 5d": 26, "Sn 5s": 4, "La 4f": 3, "the rest": 5}, "states_at_the_fermi_level_per_eV_per_atom_of_its_element": {"La 5d": 0.64, "La 4f": 0.083, "Rh 4d": 0.46, "Sn 5s": 0.035, "Sn 5p": 0.31}}, "ground_state": {"method": "r²SCAN", "program": "our DFT code", "energy_above_hull_meV_per_atom": 0, "magnetic_order": "antiferromagnetic", "kind_of_order_is_decided_in_this_method": false}, "notes_on_the_results": {"notes": ["Within 1.5 eV of the Fermi level the density of states, per eV and atom and averaged over about 0.1 eV, is highest (1.09) at −1.45 eV. Within 1.5 eV of the Fermi level it is lowest (0.24) at +0.45 eV.", "The remaining notes are on the crystal's structure and ground state.", "Learned potentials relaxed some other structures of this formula and put them higher, and DFT didn't calculate them, so one may still be lower.", "The magnetic order is undecided, since the lowest states are too close to rank with confidence. DFT often gives a metal weak moments that the real one lacks, so this one's may not be real."]}, "run_times": {"this_property": ["Our DFT code, r²SCAN single point with density of states (40 atoms, 108 k-points, 484-point k-mesh for the density of states, spin-polarised): 22 min on 16 vCPUs (AMD EPYC)."]}}